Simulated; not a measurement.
{"formula": "K2BeSnF6", "space_group": "P1", "property": "effective masses", "method": {"name": "r²SCAN without spin–orbit coupling or phonons, as the bare bands' conductivity masses, averaged over each edge's carriers at 300 K", "program": "The DFT code and BoltzTraP2 26.3.1", "known_error": "We have no test on bands as narrow as its holes', whose masses depend strongly on the functional, and whose real carriers often hop as small polarons, while in our tests the electrons' masses of 12 semiconductors were 8% off HSE06's."}, "notes": ["A carrier's mass is the harmonic mean over directions.", "The distance to the next band is the least at one k-point, among the states within 0.1 eV of the edge.", "Spin–orbit coupling on its heavy atoms can change the masses markedly.", "Coordinates of k are in the reciprocal axes of the conventional cell.", "The remaining notes are on the crystal's structure and ground state.", "The gap of a halide in r²SCAN is typically 25 to 35% too narrow, by our tests."], "caution": "The crystal's structure or ground state is in some doubt; see the notes after the results.", "values": {"electron_mass_mₑ": 1.7, "electron_masses_by_direction_mₑ": {"at 2° from a": 0.92, "at 12° from the normal to the ac plane": 1.6, "at 2° from the normal to the ab plane": 18}, "electron_density_of_states_mass_mₑ": 2.5, "effective_density_of_conduction_states_at_300_K_per_cm3": 9.6e+19, "conduction_bottom_at": "zone-boundary point k = (0.5, 0, 0)", "distance_to_the_next_conduction_band_eV": 0.78, "hole_mass_mₑ": 4.1, "hole_masses_by_direction_mₑ": {"at 22° from [11−1]": 2.2, "at 19° from [111]": 5.9, "at 12° from b": 10}, "hole_density_of_states_mass_mₑ": 5.4, "effective_density_of_valence_states_at_300_K_per_cm3": 3.2e+20, "valence_top_at": "zone-boundary point k = (0.5, 0, −0.5)", "distance_to_the_next_valence_band_eV": 1.82}, "structure": {"cell": {"a": 5.068, "b": 6.213, "c": 7.001, "alpha": 91.21, "beta": 104.41, "gamma": 119.89}, "sites": [["K", "1a", 0, 0, 0], ["K", "1a", 0.4154, 0.2085, 0.6169], ["Be", "1a", 0.2414, 0.6537, 0.8209], ["Sn", "1a", 0.4468, 0.7169, 0.3523], ["F", "1a", 0.1232, 0.8275, 0.3172], ["F", "1a", 0.4611, 0.7948, 0.6847], ["F", "1a", 0.2102, 0.4005, 0.8456], ["F", "1a", 0.4288, 0.8355, 1.0353], ["F", "1a", 0.7945, 1.0812, 0.4309], ["F", "1a", 0.9305, 0.6483, 0.7432]], "relaxed_in": "r²SCAN", "starting_structure": "a calculated one from the Alexandria database"}, "ground_state": {"method": "r²SCAN", "program": "dft", "energy_above_hull_meV_per_atom": 52, "magnetic_order": "none"}, "notes_on_the_results": {"notes": ["The remaining notes are on the crystal's structure and ground state.", "The crystal's relaxation moved far from the starting structure."]}, "run_times": {"this_property": ["r²SCAN single point with band energies, 5 runs (10 atoms, 60 k-points): from 11 s (bands at 283 k-points) to 16 s (bands at 320 k-points) on 16 vCPUs (Intel Xeon), summing to 70 s.", "BoltzTraP2, band interpolation and Boltzmann transport (10 atoms, 2 bands, 678 irreducible k-points): 13 s on 4 vCPUs (Intel Xeon).", "Together these used 20 vCPU-minutes."]}}